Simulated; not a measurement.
{"material": "amorphous SiO₂/largely crystalline HfO₂ with an oxide layer of 75% Sn and 25% Li", "family": "dipole layers between amorphous silica and largely crystalline hafnia", "design": {"dopant": "Sn", "codopant": "Li", "share": 25}, "added_cations_1e14_per_cm2": {"Li": 1.81, "Sn": 5.44}, "method": "Learned potentials made this structure. NEP89 quenched the two films, and PET-MAD relaxed them, and then, with every mass set to 25 u, melted the middle of the stack at 5000 K, held it at 3200 K for 4.5 ps, cooled it to 1400 K in 9 ps and then to 100 K, and relaxed it. r²SCAN at 500 eV (PAW, Γ point, dipole correction) then relaxed it for up to 12 steps, towards 0.12 eV/Å. Atoms tagged 0 stayed where the potentials put them, and those tagged 2 moved as one body. The undoped stacks' and crystalline oxides' values were calculated beforehand in the DFT code, with the same PAW files. A threshold shift is the vacuum step of a blank, which is the same stack with a layer of HfO₂, less this stack's.", "check_against_measurements": "This method missed its check: for six elements, differences between mean shifts were 0.32 V off, where 0.25 was allowed and predicting no change gives 0.44. That supports a large change's direction, and not its size. The other quantities are unchecked. No measured shift was compared for Li. No measured shift was compared for Sn.", "limits": "There is no silicon channel, gate metal or fixed charge, and the layer was put at the interface by hand. The potentials have no explicit long-range electrostatics. PET-MAD's energies favour large dipoles more than r²SCAN's do, so it probably exaggerates differences between layers. The slab's free faces can set its gap. The melt's height is fixed by an assumed volume for each oxide, which the added thickness mostly repeats.", "note": "This is one small glass. Its step scatters from glass to glass by 0.6 to 1.2 V, depending on the layer, so only the mean of many is a prediction. A state's shares are as the DFT code divides it among the atoms, and another division would give other shares.", "zero_of_the_shifts": "The blank only adds HfO₂ to HfO₂, which should shift nothing, yet its vacuum step lies 0.26 ± 0.05 V from that of the stack with no layer, for an unknown cause. So the zero of these shifts is unsure by about that much, and those from the blank were mostly more negative than the measured ones.", "threshold_shift_of_all_cells_V": {"mean": -0.307, "standard_error": 0.076, "cells": 122, "mean_from_the_stack_with_no_layer": -0.059}, "r2SCAN": {"vacuum_step_hafnia_less_silica_eV": -0.924, "slab_gap_eV": 3.456, "highest_filled_state_shares": {"O": 0.95, "Si": 0.0, "Hf": 0.05, "Li": 0.0, "Sn": 0.0}, "lowest_empty_state_shares": {"O": 0.59, "Si": 0.04, "Hf": 0.04, "Li": 0.01, "Sn": 0.32}, "threshold_shift_V": -0.62, "largest_force_left_eV_per_angstrom": 0.089, "dopants": {"Li": {"effective_coordination_number": 3.85, "oxygen_bond_angstrom": 2.077, "share_of_its_oxygens_on_Si": 0.62, "share_of_its_oxygens_on_Hf": 0.25}, "Sn": {"effective_coordination_number": 5.09, "oxygen_bond_angstrom": 2.034, "share_of_its_oxygens_on_Si": 0.46, "share_of_its_oxygens_on_Hf": 0.54}}, "Si_O_Si_bridges": 42, "oxygens_on_one_Si": 12, "O_O_bonds": 0}, "structure_from_the_learned_potentials": {"cell_angstrom": [10.5, 10.5, 29.0], "elements": "O Si Si Si O O O Si O O O O O O O Si O O Si Si O O Si O O Si O O Si O Si O Si O Si O O O Si O O O O O Si Si O O O Si O O O O Si O O Si O O O O O Si O Si O Si Si Si O O O O O Hf O Hf O O Hf Hf Hf Hf Hf O O O Hf O O O O Hf O Hf O O O O O O O O O O O O O Hf O Hf Hf O Hf Hf O O O O Hf Hf O O O Hf O O Hf O Hf Hf Hf O O O Hf O O O O Hf O O O O O O O O Li Sn Sn Sn O O Sn O Li Sn O O O O Sn", "tags": "111010100110101011000100100011101000011111101111011010101000010100111010111121111111212121222221221212221222122122211111211122211122221122122121111111111111111111111", "positions_angstrom": [[9.031, 0.716, 13.894], [6.665, 9.788, 10.385], [3.724, 4.035, 14.175], [6.634, 8.382, 7.497], [6.886, 2.184, 15.117], [3.826, 2.789, 8.812], [7.894, 9.319, 11.308], [9.465, 2.589, 8.265], [0.504, 2.255, 7.801], [4.463, 1.083, 16.171], [1.333, 8.019, 10.089], [0.215, 10.23, 7.759], [5.258, 9.401, 11.085], [9.564, 5.928, 6.078], [6.614, 0.904, 10.137], [0.152, 10.073, 6.123], [4.312, 2.032, 11.13], [6.738, 5.622, 18.115], [8.408, 1.641, 5.828], [4.251, 2.934, 7.273], [5.741, 6.997, 7.499], [6.358, 1.34, 12.66], [5.97, 5.375, 7.42], [7.142, 5.053, 6.356], [6.173, 6.056, 11.424], [5.689, 0.572, 6.09], [8.088, 7.968, 6.954], [10.138, 7.206, 8.388], [1.31, 9.484, 10.816], [4.32, 7.642, 12.702], [5.888, 4.785, 10.422], [8.391, 1.663, 7.463], [3.518, 3.205, 10.304], [6.766, 9.087, 8.94], [2.854, 0.858, 6.136], [1.548, 0.157, 5.464], [4.211, 0.313, 5.42], [1.282, 0.389, 9.937], [0.137, 6.911, 9.876], [6.499, 6.969, 13.98], [4.25, 4.639, 10.498], [4.67, 5.08, 13.333], [1.937, 3.19, 10.611], [4.683, 4.481, 6.973], [9.185, 8.543, 11.905], [4.164, 9.195, 12.25], [4.229, 10.288, 13.444], [9.817, 2.855, 9.904], [3.076, 2.492, 6.211], [0.562, 4.327, 13.804], [0.537, 5.337, 10.024], [6.43, 4.784, 8.856], [9.474, 7.231, 10.955], [9.149, 4.119, 7.869], [5.41, 6.438, 12.852], [2.651, 0.53, 7.746], [4.434, 3.911, 15.627], [9.586, 7.378, 6.855], [9.504, 0.503, 5.43], [8.792, 3.213, 5.43], [6.974, 1.133, 5.24], [6.546, 3.428, 11.003], [6.045, 9.573, 6.585], [5.987, 1.922, 11.243], [5.433, 1.809, 7.127], [8.686, 4.574, 6.375], [10.494, 9.516, 11.754], [7.879, 0.874, 15.042], [0.417, 3.841, 10.671], [1.196, 0.878, 8.38], [0.124, 3.974, 12.258], [10.424, 8.464, 5.958], [8.308, 2.683, 19.983], [1.505, 1.417, 16.41], [1.36, 2.705, 20.1], [8.563, 6.714, 18.244], [10.144, 1.29, 21.945], [3.172, 4.038, 19.636], [4.911, 7.968, 20.079], [10.298, 7.928, 18.139], [6.656, 4.163, 19.659], [10.14, 4.077, 19.619], [10.188, 9.282, 19.655], [6.562, 9.432, 19.579], [6.644, 5.069, 23.334], [1.358, 5.197, 19.919], [4.895, 9.021, 23.698], [5.03, 2.71, 20.06], [4.895, 7.653, 22.228], [3.077, 5.384, 18.074], [3.139, 3.819, 21.748], [6.643, 6.537, 21.939], [10.147, 3.818, 21.751], [10.143, 5.068, 23.336], [3.142, 1.29, 21.942], [8.571, 1.323, 18.404], [4.891, 3.772, 23.698], [1.396, 9.018, 23.7], [8.475, 5.229, 19.806], [10.143, 6.538, 21.943], [4.776, 0.007, 19.618], [1.396, 3.771, 23.71], [1.393, 0.961, 23.76], [8.393, 0.964, 23.759], [3.185, 2.53, 18.292], [8.39, 6.216, 23.757], [6.651, 3.817, 21.75], [4.895, 0.962, 23.752], [4.198, 8.856, 15.74], [4.894, 2.403, 22.227], [6.651, 9.066, 21.745], [1.391, 1.391, 18.476], [1.393, 7.653, 22.225], [1.392, 6.214, 23.758], [8.394, 7.655, 22.226], [6.042, 8.266, 15.83], [0.055, 3.123, 14.762], [6.8, 10.126, 15.064], [10.149, 2.754, 18.093], [1.388, 7.878, 20.123], [10.144, 10.315, 23.331], [3.112, 9.282, 19.624], [1.437, 10.438, 20.002], [4.892, 5.238, 19.841], [3.145, 6.538, 21.943], [6.646, 10.318, 23.33], [10.146, 9.067, 21.744], [8.091, 7.431, 16.271], [4.758, 6.678, 18.364], [8.303, 7.91, 19.894], [1.393, 2.406, 22.234], [8.396, 2.407, 22.232], [3.143, 10.314, 23.33], [8.399, 3.772, 23.709], [2.698, 9.595, 11.641], [10.189, 5.433, 17.895], [3.142, 5.067, 23.334], [6.647, 1.289, 21.94], [8.403, 10.398, 19.87], [4.895, 6.215, 23.76], [8.397, 9.021, 23.701], [1.411, 6.604, 18.5], [3.143, 9.066, 21.743], [2.795, 10.394, 17.915], [8.976, 8.051, 13.411], [1.526, 10.29, 14.424], [3.769, 2.485, 13.661], [6.712, 0.532, 18.132], [10.227, 0.186, 18.218], [3.058, 7.844, 18.184], [9.791, 3.987, 16.377], [0.137, 1.129, 15.007], [5.284, 1.283, 14.328], [4.95, 1.551, 18.201], [2.182, 4.516, 13.976], [7.956, 4.778, 15.457], [6.177, 4.566, 16.282], [6.298, 3.162, 17.806], [3.03, 1.104, 12.503], [2.878, 10.327, 15.909], [5.235, 6.414, 16.33], [8.894, 1.096, 16.315], [10.345, 5.679, 14.332], [6.219, 8.326, 17.892], [8.543, 6.509, 14.551]]}, "structure_after_r2SCAN": {"cell_angstrom": [10.5, 10.5, 29.0], "elements": "O Si Si Si O O O Si O O O O O O O Si O O Si Si O O Si O O Si O O Si O Si O Si O Si O O O Si O O O O O Si Si O O O Si O O O O Si O O Si O O O O O Si O Si O Si Si Si O O O O O Hf O Hf O O Hf Hf Hf Hf Hf O O O Hf O O O O Hf O Hf O O O O O O O O O O O O O Hf O Hf Hf O Hf Hf O O O O Hf Hf O O O Hf O O Hf O Hf Hf Hf O O O Hf O O O O Hf O O O O O O O O Li Sn Sn Sn O O Sn O Li Sn O O O O Sn", "tags": "111010100110101011000100100011101000011111101111011010101000010100111010111121111111212121222221221212221222122122211111211122211122221122122121111111111111111111111", "positions_angstrom": [[8.907, 0.699, 13.861], [6.619, 9.779, 10.384], [3.616, 4.025, 14.159], [6.634, 8.382, 7.497], [6.765, 2.15, 15.107], [3.826, 2.789, 8.812], [7.848, 9.339, 11.32], [9.465, 2.589, 8.265], [0.504, 2.255, 7.801], [4.316, 1.058, 16.146], [1.293, 8.009, 10.106], [0.215, 10.23, 7.759], [5.216, 9.358, 11.068], [9.564, 5.928, 6.078], [6.544, 0.891, 10.138], [0.152, 10.073, 6.123], [4.245, 2.026, 11.128], [6.596, 5.57, 18.073], [8.408, 1.641, 5.828], [4.251, 2.934, 7.273], [5.741, 6.997, 7.499], [6.266, 1.332, 12.664], [5.97, 5.375, 7.42], [7.142, 5.053, 6.356], [6.123, 6.03, 11.419], [5.689, 0.572, 6.09], [8.088, 7.968, 6.954], [10.138, 7.206, 8.388], [1.262, 9.48, 10.811], [4.233, 7.608, 12.657], [5.85, 4.77, 10.408], [8.391, 1.663, 7.463], [3.476, 3.205, 10.293], [6.766, 9.087, 8.94], [2.854, 0.858, 6.136], [1.548, 0.157, 5.464], [4.211, 0.313, 5.42], [1.25, 0.388, 9.935], [0.096, 6.91, 9.885], [6.405, 6.944, 13.946], [4.211, 4.639, 10.471], [4.569, 5.057, 13.304], [1.894, 3.194, 10.572], [4.683, 4.481, 6.973], [9.132, 8.547, 11.902], [4.11, 9.17, 12.223], [4.169, 10.253, 13.422], [9.782, 2.845, 9.9], [3.076, 2.492, 6.211], [0.465, 4.313, 13.793], [0.487, 5.34, 10.042], [6.43, 4.784, 8.856], [9.413, 7.246, 10.936], [9.149, 4.119, 7.869], [5.323, 6.407, 12.823], [2.651, 0.53, 7.746], [4.328, 3.887, 15.604], [9.586, 7.378, 6.855], [9.504, 0.503, 5.43], [8.792, 3.213, 5.43], [6.974, 1.133, 5.24], [6.487, 3.408, 10.994], [6.045, 9.573, 6.585], [5.915, 1.908, 11.241], [5.433, 1.809, 7.127], [8.686, 4.574, 6.375], [10.446, 9.514, 11.748], [7.755, 0.839, 15.012], [0.376, 3.836, 10.664], [1.196, 0.878, 8.38], [0.079, 3.94, 12.246], [10.424, 8.464, 5.958], [8.148, 2.641, 19.942], [1.347, 1.365, 16.385], [1.198, 2.665, 20.058], [8.417, 6.668, 18.216], [9.977, 1.247, 21.904], [3.012, 3.983, 19.597], [4.751, 7.926, 20.034], [10.139, 7.873, 18.115], [6.505, 4.122, 19.629], [9.983, 4.03, 19.582], [10.025, 9.234, 19.62], [6.402, 9.388, 19.544], [6.477, 5.026, 23.293], [1.201, 5.154, 19.886], [4.729, 8.978, 23.657], [4.882, 2.663, 20.017], [4.729, 7.61, 22.187], [2.929, 5.322, 18.046], [2.973, 3.775, 21.707], [6.477, 6.493, 21.898], [9.981, 3.775, 21.71], [9.977, 5.024, 23.296], [2.975, 1.246, 21.902], [8.417, 1.272, 18.371], [4.724, 3.728, 23.658], [1.23, 8.974, 23.659], [8.323, 5.193, 19.774], [9.976, 6.494, 21.903], [4.603, -0.038, 19.548], [1.229, 3.728, 23.67], [1.226, 0.917, 23.72], [8.227, 0.921, 23.718], [3.03, 2.461, 18.268], [8.224, 6.172, 23.716], [6.484, 3.773, 21.71], [4.728, 0.919, 23.712], [4.065, 8.833, 15.721], [4.728, 2.36, 22.186], [6.485, 9.023, 21.704], [1.221, 1.333, 18.448], [1.226, 7.609, 22.184], [1.226, 6.171, 23.717], [8.228, 7.611, 22.185], [5.906, 8.242, 15.806], [-0.043, 3.105, 14.74], [6.682, 10.088, 15.04], [9.996, 2.7, 18.061], [1.233, 7.832, 20.079], [9.977, 10.271, 23.29], [2.945, 9.23, 19.58], [1.278, 10.397, 19.975], [4.742, 5.19, 19.796], [2.979, 6.495, 21.902], [6.48, 10.274, 23.289], [9.979, 9.024, 21.703], [7.962, 7.398, 16.242], [4.598, 6.631, 18.329], [8.135, 7.869, 19.855], [1.226, 2.362, 22.193], [8.229, 2.364, 22.191], [2.976, 10.271, 23.289], [8.232, 3.729, 23.668], [2.655, 9.59, 11.616], [10.032, 5.375, 17.855], [2.976, 5.023, 23.294], [6.481, 1.245, 21.899], [8.24, 10.354, 19.839], [4.729, 6.171, 23.72], [8.231, 8.978, 23.66], [1.257, 6.548, 18.469], [2.976, 9.023, 21.702], [2.588, 10.313, 17.864], [8.917, 8.029, 13.4], [1.448, 10.341, 14.327], [3.646, 2.478, 13.637], [6.558, 0.488, 18.096], [10.064, 0.126, 18.187], [2.902, 7.784, 18.143], [9.656, 3.95, 16.36], [0.011, 1.113, 14.958], [5.161, 1.277, 14.312], [4.81, 1.521, 18.167], [2.078, 4.531, 13.991], [7.821, 4.757, 15.406], [6.059, 4.552, 16.259], [6.142, 3.126, 17.767], [2.921, 1.065, 12.499], [2.743, 10.303, 15.868], [5.094, 6.386, 16.29], [8.769, 1.053, 16.283], [10.212, 5.654, 14.288], [6.071, 8.286, 17.858], [8.427, 6.494, 14.531]]}, "run_times": ["melt and quench of 2 cells with the learned potential PET-MAD, 64 runs (165 atoms): 2,043 to 7,352 s each on 4 vCPUs (AMD EPYC, Intel Xeon).", "r²SCAN relaxation, 126 runs (165 atoms): 115 to 735 s each on 16 vCPUs (AMD EPYC, Intel Xeon).", "HSE06 single point, 3 runs (165 atoms): 440 to 572 s each on 16 vCPUs (AMD EPYC)."]}